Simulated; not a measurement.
{"formula": "AgMoO2(PO4)", "space_group": "P2_1/c", "property": "point defect", "of": {"defect": "Cl on O's site", "site": ["O", "4e", 0.0373, 0.1644, 0.7556]}, "method": {"name": "HSE06 supercell at one k-point, with the atoms held where r²SCAN left them after a search in PBEsol, and corrected for its size", "program": "VASP 6.6.1, with our DFT code for the band gap and the permittivities, and pydefect 0.10.1 for the correction"}, "notes": ["Charges from +1 to −1 were calculated, in a supercell of 144 atoms whose images lie 12.7 Å apart. There, at one mean-value k-point, away from Γ, VASP relaxed twelve defect structures with PBEsol, and then, with r²SCAN, the best at each charge that the defect held. A relaxation stops, often at its first step in the second functional, once it is predicted to gain under 4 meV more in the first or 8 meV in the second, and that gain is counted. One that runs out of steps may have up to 50 meV left. The size correction (after Kumagai and Oba) uses a static permittivity of 12.9 to 18.3 by axis. Of three sites it is on the one that is lowest at a charge of +1, by 1.59 and 1.93 eV in PBEsol. Its other charges were started only there, and on another site its levels may differ. Of the twelve sites that O has, only three were calculated.", "Only the nearest neighbours are listed, so longer bonds may be left out.", "In such a compound of Mo, HSE06's gap may be too wide as well as too narrow, and the levels' depths err with it.", "The remaining notes are on the crystal's structure and ground state.", "r²SCAN puts Cu's and Ag's filled d levels too high, so such a compound's gap is typically 0.8 to 1.5 eV too narrow, and can close."], "caution": "Some of these results are doubtful; see the notes after them.", "values": {"host_band_gap_eV": 3.35, "stable_charges": [1, 0], "transition_levels": [{"charges": "+1/0", "above_valence_band_eV": 1.59, "below_conduction_band_eV": 1.77}]}, "structure": {"cell": {"a": 6.346, "b": 11.924, "c": 13.408, "beta": 115.66}, "sites": [["Ag", "4e", 0.0829, 0.213, 0.1255], ["Ag", "4e", 0.3725, 0.7019, 0.8587], ["Mo", "4e", 0.1438, 0.1014, 0.8851], ["Mo", "4e", 0.3759, 0.6019, 0.1311], ["P", "4e", 0.1897, 0.1129, 0.4356], ["P", "4e", 0.3663, 0.5414, 0.6233], ["O", "4e", 0.0373, 0.1644, 0.7556], ["O", "4e", 0.0626, 0.5683, 0.1208], ["O", "4e", 0.1072, 0.9613, 0.8581], ["O", "4e", 0.1492, 0.6164, 0.5959], ["O", "4e", 0.1957, 0.2374, 0.4656], ["O", "4e", 0.2741, 0.6752, 0.0078], ["O", "4e", 0.2918, 0.0704, 0.0624], ["O", "4e", 0.2955, 0.096, 0.3526], ["O", "4e", 0.3342, 0.0509, 0.5429], ["O", "4e", 0.444, 0.7037, 0.2316], ["O", "4e", 0.4765, 0.1083, 0.9174], ["O", "4e", 0.4961, 0.5248, 0.7476]], "relaxed_in": "r²SCAN", "starting_structure": "a calculated one from the Materials Project"}, "ground_state": {"method": "r²SCAN", "program": "our DFT code", "energy_above_hull_meV_per_atom": 0, "magnetic_order": "none"}, "notes_on_the_results": {"notes": ["VASP then ran HSE06 on three of the defect's structures and on the perfect cell, with the atoms held. Those are the states that were stable in r²SCAN or might become so, and the hybrid hasn't tested any other charge. The valence-band top is the perfect cell's highest level, moved by r²SCAN's step from its k-point to the true top, and the gap of 3.4 eV is HSE06's by our DFT code.", "As the Fermi level rises through the gap, the defect's charge goes from +1 to 0. (+1/0) lies 1.59 eV above the valence-band top and 1.77 eV below the conduction-band bottom. No negative state was found to be stable in the gap (though the crossing (0/−1) lies only 0.48 eV inside the conduction band).", "Counting from the valence-band top, the study from r²SCAN's energies, in the same gap, has (+1/0) at 1.91 eV.", "At a charge of +1, it has 1 Mo at 2.37 Å and 2 Ag at 2.47 to 2.59 Å, where O had 1 Mo at 1.74 Å and 2 Ag at 2.39 to 2.42 Å, and lies 0.4 Å off the site. At a charge of 0, with one unpaired electron and 82% of the atoms' spin on one Mo, it has 1 Mo at 2.40 Å and 2 Ag at 2.43 to 2.55 Å, where O had 1 Mo at 1.74 Å and 2 Ag at 2.39 to 2.42 Å, and lies 0.4 Å off the site.", "At a charge of −1, HSE06 leaves a force of 1.0 eV/Å, net of any in the perfect cell, on an atom of a localised state that misses being stable by 0.48 eV, so that state might gain up to some tenths of an eV by relaxing."], "on_the_method": {"known_error": "Twenty donors' levels were 0.13 eV from measured ones on average, but the eight deeper than 0.1 eV were 0.3 off and the worst 1.2."}}, "run_times": {"this_property": ["Our DFT code, r²SCAN single point (72 atoms, 12 k-points): 20 s on 16 vCPUs (Intel Xeon).", "Our DFT code, HSE06 single point with band energies (72 atoms, 6 k-points, bands at 1 k-point): 4.4 min on 32 vCPUs (Intel Xeon).", "Our DFT code, r²SCAN single point with band energies (72 atoms, 24 k-points, bands at 4 k-points): 16 s on 16 vCPUs (AMD EPYC).", "Our DFT code, r²SCAN DFPT Γ-point phonons, permittivity and Born charges with their ground state (72 atoms, 20 k-points, further k-points of its own for the field's response): 19 min on 16 vCPUs (Intel Xeon).", "pydefect, finite-size charge corrections, 13 runs: 2 to 3 s each on 4 vCPUs, summing to 27 s.", "Its runs, timed or not, include those on the perfect crystal, and the semilocal search for the defect's structures."]}}